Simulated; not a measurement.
{"formula": "Rb2Cu2US4", "space_group": "C2/m", "property": "Bader charges", "method": {"name": "r²SCAN, with Bader's analysis of the density", "program": "our DFT code", "known_error": "In our tests on over 100 crystals, our DFT code's and VASP's mean charges of an element differed by 0.01 e in the median, and by about 0.3 e at most, in perchlorates, where our DFT code's match a calculation with all the electrons."}, "notes": ["Sites are numbered by element in the order of the structure's list, and are given only where an element's atoms differ by 0.05 e or more.", "A Bader charge is not an oxidation state: in a salt it's usually smaller, and in an alloy it also counts how the atoms share the space.", "Our own script averages the atoms' charges, and gives any maximum of the density on a bond between two like atoms of a non-metal or metalloid to those atoms.", "The values leave out spin–orbit coupling.", "The remaining notes are on the crystal's structure and ground state.", "A partly filled 5f shell has several states in r²SCAN, and a calculation can end in one that is up to 0.1 eV per atom above the lowest, with another gap and another ranking of the magnetic orders.", "The ground state's moments on uranium are the spins alone, without the orbital moments that spin–orbit coupling brings. The real moments on uranium, and their order, may be quite different, or they may vanish.", "r²SCAN puts the filled 5f levels of uranium too high and the empty ones too low, so the real gap may be much wider than r²SCAN's.", "r²SCAN can choose the wrong magnetic order, or give one to a crystal that really has none."], "caution": "The crystal's structure or ground state is in some doubt; see the notes after the results.", "values": {"mean_charges_e": {"Rb": 0.81, "Cu": 0.47, "U": 2.05, "S": -1.15}, "charges_of_unlike_sites_e": {"S1": -1.1, "S2": -1.2}, "mean_basin_volumes_Å3": {"Rb": 27.1, "Cu": 13.2, "U": 19.4, "S": 28.2}}, "structure": {"cell": {"a": 14.443, "b": 3.999, "c": 7.809, "beta": 109.32}, "sites": [["Rb", "4i", 0.1369, 0, 0.5617], ["Cu", "4i", 0.3198, 0, 0.0162], ["U", "2a", 0, 0, 0], ["S", "4i", 0.1973, 0, 0.16], ["S", "4i", 0.4774, 0, 0.2249]], "relaxed_in": "r²SCAN", "starting_structure": "a calculated one from the Alexandria database"}, "ground_state": {"method": "r²SCAN", "program": "our DFT code", "energy_above_hull_meV_per_atom": 0, "magnetic_order": "antiferromagnetic", "kind_of_order_is_decided_in_this_method": false}, "notes_on_the_results": {"notes": ["The remaining notes are on the crystal's structure and ground state.", "The magnetic order is undecided, since the lowest states are too close to rank with confidence.", "The gap depends on the order: in r²SCAN and on the same k-points, another state, with a net moment of 2.0 μB per formula unit, has a gap that is 0.12 eV narrower."]}, "run_times": {"this_property": ["Our DFT code, r²SCAN single point with Bader charges (18 atoms, 120 k-points, spin-polarised): 70 s on 16 vCPUs (Intel Xeon)."]}}